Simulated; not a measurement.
{"formula": "KTlCuCl3", "space_group": "Cmcm", "property": "spin–orbit splittings at the band edges", "method": {"name": "r²SCAN with spin–orbit coupling", "program": "dft", "known_error": "In our tests on 11 semiconductors with no atom heavier than tellurium, r²SCAN's split-off energies were typically 5% under the measured ones (in Carrier and Wei, arXiv:cond-mat/0403409), while its gaps are usually too narrow, and its spin splittings have had only one test against measurement (Sakano et al., arXiv:1205.3005)."}, "notes": ["The bands, and so the gap, were made self-consistent with spin–orbit coupling, with no atom moved.", "The crystal has an inversion, which with time reversal keeps every level twofold, so no band's spins are split.", "Coordinates of k are in the reciprocal axes of the conventional cell.", "The remaining notes are on the crystal's structure and ground state.", "r²SCAN binds monovalent Cu in halides too weakly against divalent Cu and the metal, by 0.3 to 0.5 eV for each Cu atom in our tests against measurement. So it makes the real CuCl, CuBr and CuI unstable, and halides with less Cu too stable.", "r²SCAN+rVV10 puts Cu's and Ag's filled d levels too high, so such a compound's gap is typically 1 to 2 eV too narrow, and can close.", "With spin–orbit coupling a gap in r²SCAN+rVV10 is usually too narrow, so it needn't be nearer the real one than the gap without."], "caution": "The crystal's structure or ground state is in some doubt; see the notes after the results.", "values": {"r²SCAN_gap_without_the_coupling_eV": 2.02, "r²SCAN_gap_with_the_coupling_eV": 1.89, "valence_top_at": "Γ", "conduction_bottom_at": "zone-boundary point k = (0, 1, 0)", "valence_spin_splitting_meV": 0, "valence_spin_splitting_coefficient_α_eV_Å": 0, "conduction_spin_splitting_meV": 0, "conduction_spin_splitting_coefficient_α_eV_Å": 0}, "structure": {"cell": {"a": 3.949, "b": 20.653, "c": 7.402}, "sites": [["K", "4c", 0, 0.1766, 0.25], ["Tl", "4c", 0, 0.9815, 0.25], ["Cu", "4c", 0, 0.3559, 0.25], ["Cl", "4c", 0, 0.7909, 0.25], ["Cl", "8f", 0, 0.4087, 0.5193]], "relaxed_in": "r²SCAN+rVV10", "starting_structure": "a calculated one, made by putting other elements into a structure from the Materials Project or the Crystallography Open Database and relaxing it with the learned potential PET-OMat"}, "ground_state": {"method": "r²SCAN+rVV10", "program": "dft", "energy_above_hull_meV_per_atom": 10, "magnetic_order": "none"}, "notes_on_the_results": {"notes": ["Without the coupling, neither edge is a threefold level that lies clear of the other bands, so no split-off energy is given.", "The remaining notes are on the crystal's structure and ground state.", "The crystal's strongest bonds, judged by their lengths, formed layers before its relaxation, and now form a three-dimensional network."]}, "run_times": {"this_property": ["r²SCAN single point, 2 runs (12 atoms): 8 s (36 k-points) and 18 s (120 k-points) on 4 vCPUs (Intel Xeon).", "r²SCAN single point with band energies (12 atoms, 36 k-points, bands at 65 k-points): 7 s on 16 vCPUs (AMD EPYC).", "r²SCAN single point with band energies (12 atoms, 36 k-points, bands at 8 k-points): 13 s on 4 vCPUs (Intel Xeon).", "r²SCAN+SOC single point with band energies (12 atoms, 36 k-points, with a search for the band edges over many further k-points): 23 s on 16 vCPUs (Intel Xeon).", "Together these used 11 vCPU-minutes."]}}